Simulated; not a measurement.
{"formula": "YPt2In", "space_group": "P6_3/mmc", "property": "surface energy and work function", "of": {"face": "(0 0 0 1)", "terminations": ["Pt, with In at 0.82 Å beneath it as cut", "Y, with Pt at 1.43 Å beneath it as cut"]}, "method": {"name": "r²SCAN on a slab", "program": "dft", "known_error": "In our r²SCAN tests, work functions were 0.2 eV too low on average and up to 0.7 (37 faces of 16 crystals), and five elements' mean surface energies within 21% of measurement; compounds' are untested."}, "notes": ["The surface stress is rough: in our test on one face of a metal, it went from 0.8 to 1.9 N/m with the mesh and the thickness.", "The cut breaks 22.3 Y–Pt (2.99 to 3.07 Å), 16.8 Y–In (3.46 Å) and 5.6 Pt–Pt (2.87 Å) bonds per nm², for the two new faces together.", "The slab's two sides differ, so its energy and stress are their means, and any pair of numbers is in the order of the terminations.", "The slab is bare and stoichiometric. A learned potential (PET-OMat) chose its cut and starting positions, from which r²SCAN relaxed it, with its middle held. A reconstruction may have been missed, and no other thickness was tried.", "The values leave out spin–orbit coupling."], "caution": "Some of these results are doubtful; see the notes after them.", "structure": {"cell": {"a": 4.548, "c": 9.015}, "sites": [["Y", "2c", "1/3", "2/3", 0.25], ["Pt", "4f", "1/3", "2/3", 0.591], ["In", "2a", 0, 0, 0]], "relaxed_in": "r²SCAN", "starting_structure": "a calculated one from the Materials Project", "slab": {"atoms": 16, "thickness_A": 18.0, "surface_cell": {"a": 4.55, "b": 4.55, "gamma": 120.0}}}, "values": {"mean_surface_energy_J_per_m2": 1.38, "work_function_eV": [4.54, 2.25], "mean_tensile_surface_stress_averaged_over_directions_N_per_m": 0.3, "outer_atoms_move_out_from_slab_middle_A": [{"Pt": -0.33}, {"Y": -0.2}]}, "ground_state": {"method": "r²SCAN", "program": "dft", "energy_above_hull_meV_per_atom": 0, "magnetic_order": "none"}, "notes_on_the_results": {"notes": ["The final run, on a finer mesh than the relaxation's, leaves forces of up to 0.08 eV/Å, so the moves are rough.", "Another cut of this face gives 1.32 J/m², as the mean of its two sides.", "Another cut of this face gives 1.44 J/m²."]}, "run_times": {"this_property": ["The learned potential PET-OMat, first guess at the structure, which DFT may not use (8 atoms): 9 s on 4 vCPUs (AMD EPYC).", "The learned potential PET-OMat, screening and relaxations of candidate slabs, 3 runs (at most 112 atoms): from 29 s (1 face) to 3.5 min (13 faces) on 16 vCPUs (AMD EPYC), summing to 5.0 min.", "r²SCAN relaxation in a fixed cell, 6 runs (cell with vacuum): from 19 s (16 atoms, 64 k-points, 5 steps) to 1.8 min (32 atoms, 32 k-points, 5 steps) on 16 vCPUs (AMD EPYC), summing to 6.2 min.", "r²SCAN single point, 8 runs: from 19 s (16 atoms, 144 k-points, cell with vacuum) to 1.7 min (48 atoms, 36 k-points, cell with vacuum) on 16 vCPUs (AMD EPYC), summing to 7.1 min.", "r²SCAN single point, 3 runs (8 atoms): from 20 s (1,152 k-points) to 89 s (1,320 k-points) on 4 vCPUs (AMD EPYC), summing to 2.7 min.", "Together these used 5.1 vCPU-hours.", "These runs were for 6 cuts of its faces together."]}}